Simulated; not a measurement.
{"formula": "HfAl2", "space_group": "P6_3/mmc", "property": "electron–phonon coupling and superconductivity", "method": {"name": "An attempt at harmonic phonons and their coupling to the electrons by linear response in PBEsol, with spin–orbit coupling, and then at the isotropic Eliashberg equations, with an assumed μ* of 0.13, the conventional value (arXiv:cond-mat/9604124), which we take at the phonons' root mean square energy", "program": "dft"}, "notes": ["The second relaxation has no spin–orbit coupling.", "It's in PBEsol since we don't run r²SCAN's linear response with spin–orbit coupling."], "caution": "Some of these results are doubtful; see the notes after them.", "values": {"electron_phonon_coupling_lambda": null, "superconducting_temperature_K": null}, "structure": {"cell": {"a": 5.232, "c": 8.645}, "sites": [["Hf", "4f", "1/3", "2/3", 0.0643], ["Al", "2a", 0, 0, 0], ["Al", "6h", 0.8292, 0.6584, 0.25]], "relaxed_in": "r²SCAN", "starting_structure": "a calculated one from the Materials Project"}, "ground_state": {"method": "r²SCAN", "program": "dft", "energy_above_hull_meV_per_atom": 0, "magnetic_order": "none"}, "notes_on_the_results": {"notes": ["No value is given. Its Fermi surface has features that are too fine for the mesh. There were 2 runs, in which the phonons' mesh, the k-points and the Fermi surface's mesh stood for supercells of the following widths. At 16, 31 and 94 Å, the Fermi surface wasn't well resolved, and λ was 0.21. At 16, 31 and 125 Å, the same happened. No larger mesh was tried, by our limits on a calculation's memory and time.", "The run's numbers follow all the same. They may be far off.", "The DFT code relaxed the crystal again in PBEsol, where its volume is 1.0% smaller. Linear response gave its harmonic phonons and their coupling to the electrons, with spin–orbit coupling, on a mesh that stands for a supercell 16 Å wide. The electrons' smearing of 0.4 eV, with which the phonons were calculated, can hide a weak charge-density wave. For the sums over the Fermi surface, the phonons and their coupling were interpolated onto a much denser mesh.", "Coupling: λ = 0.21, with 0.45 states per eV per atom at PBEsol's Fermi level. The density of states is averaged over much less than 0.1 eV, and a mean over that range differs from it. The phonons that couple have a logarithmic mean of 18.1 meV and a root mean square of 22.9 meV, so λ⟨ω²⟩ = 110 meV². That product goes inversely as the mass of the atoms that move, so it weighs light atoms most, and compares the strength of scattering only between crystals of like masses. The highest phonon is 62.1 meV.", "Phonons under 15.2 meV give half of λ. By wavevector, the 26% of the zone that couples most strongly gives half. The three lowest of the 36 branches give 11%. By the atoms that move, Hf gives 0.14 and Al gives 0.07.", "Transition: the isotropic Eliashberg equations give none down to 0.1 K with an assumed repulsion of μ* = 0.13, or even 0.10.", "The coupling makes the electrons 1 + λ = 1.21 times as heavy, and with that their heat capacity over the temperature is γ = 3.88 mJ/(mol K²) per formula unit. The bands alone give a plasma energy of E = 1.7 eV and a Fermi speed of v = 0.20 × 10⁶ m/s, in the mean over directions. With no isotropic transition, no gap, penetration depth or coherence length is given.", "With an eighth of the points on the mesh for the Fermi surface, λ comes out 3% higher. The density of states on the mesh for the Fermi surface is 30% above the converged one, so λ is probably about as much too high. The figure that is given for the states at the Fermi level is the converged one, and not the mesh's. These numbers are from the run at 16, 31 and 125 Å. At q = (0.5, 0, 0) and q = (0.5, 0, 0.5) in the reciprocal axes of the cell that is given, where a distortion would double the primitive cell, the phonons are merely interpolated, so an instability there could be missed.", "The Fermi level lies on a narrow peak, where the density of states is 37% above its mean over about 0.2 eV either way. The smeared phonons don't feel that peak, and scattering would wash it out, so λ may be too high.", "The remaining notes are on the crystal's structure and ground state.", "Learned potentials relaxed some other structures of this formula and put them higher, and DFT didn't calculate them, so one may still be lower."], "on_the_method": {"known_error": "In our tests on 11 heavy superconductors it gave 0.4 to 3.4 times the measured transition temperatures, and typically 0.8 times. Those runs had passed the checks that this one failed."}}, "run_times": {"this_property": ["PBEsol single point, 2 runs (12 atoms): 5 s (75 k-points) and 12 s (600 k-points) on 4 vCPUs (AMD EPYC).", "PBEsol relaxation (12 atoms, 245 k-points, 5 steps): 15 s on 4 vCPUs (AMD EPYC).", "PBEsol+SOC DFPT electron–phonon coupling with its ground state, Boltzmann resistivity and Eliashberg equations, 2 runs (12 atoms, 144 k-points, 18-point q-mesh): 42 min (3,888-point fine k- and q-mesh) and 48 min (9,216-point fine k- and q-mesh) on 60 vCPUs (Intel Xeon).", "Together these used 90 vCPU-hours."]}}